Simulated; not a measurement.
{"formula": "GaGe2Sb", "space_group": "I-42d", "property": "band gap under pressure", "method": {"name": "r²SCAN+rVV10, from cells of slightly less and more volume with the shape and atoms relaxed, at 0 K", "program": "dft", "known_error": "In our tests of r²SCAN on nine mostly stiff crystals without moments, the gap's dE/d ln V was on average 1.0 eV from the measured one and its dE/dP 7 meV per GPa, though a soft crystal's error per GPa can be many times that."}, "caution": "Some of these results are doubtful; see the notes after them.", "values": {"gap_slope_with_pressure_meV_per_GPa": null, "gap_slope_with_log_volume_eV": null, "least_direct_gap_slope_with_log_volume_eV": null, "hydrostatic_bulk_modulus_GPa": 59.7}, "structure": {"cell": {"a": 5.894, "c": 11.834}, "sites": [["Ga", "4a", 0, 0, 0], ["Ge", "8d", 0.2203, 0.25, 0.125], ["Sb", "4b", 0, 0, 0.5]], "relaxed_in": "r²SCAN+rVV10", "starting_structure": "a calculated one from the Alexandria database"}, "ground_state": {"method": "r²SCAN+rVV10", "program": "dft", "energy_above_hull_meV_per_atom": 111, "band_gap_eV": 0.06, "band_gap_with_spin_orbit_eV": 0.0, "magnetic_order": "none"}, "notes_on_the_results": {"notes": ["With 1% less and more volume (steps of 0.01 in ln V), and the shape and atoms relaxed, the pressure changes by +0.61 and −0.58 GPa, which is a bulk modulus of 59.7 GPa. Each 1% of volume changes a by 0.34% and c by 0.33%.", "The r²SCAN+rVV10 gap falls under 0.05 eV, which counts as none, when stretched, so no slope is given. From the squeezed cell to the stretched one, the conduction bands begin 0.130, 0.059 and 0.000 eV above the top of the valence bands.", "Spin–orbit coupling closes the gap in r²SCAN+rVV10, so these values, which leave it out, may be far off.", "The remaining notes are on the crystal's structure and ground state.", "In r²SCAN+rVV10, a gap as narrow as this crystal's is often half the real one, or less."]}, "run_times": {"this_property": ["r²SCAN+rVV10 relaxation in a fixed cell, 5 runs (8 atoms, 432 k-points): from 9 s (2 steps) to 15 s (3 steps) on 16 vCPUs (AMD EPYC), summing to 57 s.", "r²SCAN+rVV10 single point with band energies (8 atoms, 147 k-points, bands at 70 k-points): 21 s on 4 vCPUs (AMD EPYC).", "r²SCAN+rVV10 single point with band energies, 2 runs (8 atoms, 245 k-points): 11 s (bands at 105 k-points) and 11 s (bands at 112 k-points) on 16 vCPUs (AMD EPYC).", "Together these used 22 vCPU-minutes."]}}